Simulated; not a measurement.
{"material": "amorphous Zr₀.₆Tm₀.₄O₁.₈ on InP", "family": "amorphous insulators on silicon, germanium and other cubic channels", "design": {"channel": "InP", "host": "Zr", "guest": "Tm", "share": 0.4, "nitrogen": 0}, "what": "one cell of amorphous Zr₀.₆Tm₀.₄O₁.₈", "formula": "Tm14Zr21O63", "method": "Quenched from the melt with the learned potential PET-MAD, which also gave the vibrations, and relaxed with its cell in r²SCAN (our DFT code). The gap with vibrations is from one snapshot, so its difference from the gap at rest is noisy. A gap is at Γ. It passes over one filled level for every 20 anions, and up to as many empty ones that are spread over fewer than ten atoms. The optical permittivity is from r²SCAN in VASP.", "check_against_measurements": {"summary": "This method failed its check, against internal photoemission from one group on 12 channels and photoemission from seven groups on silicon. Between channels, a change in the insulator's conduction edge over the channel's valence edge was 0.68 eV off (root mean square), where 0.5 was allowed and predicting no change gives 0.70. A change of insulator was 0.69 eV off for electrons, against 0.64, and 0.87 for holes, against 0.92. Without silica, both were about twice as far off as predicting no change. Against internal photoemission, the conduction edges of insulators other than silica lay 0.5 eV too low on silicon, on average, and 0.5 eV too high on germanium. Barriers for holes were 0.7 eV too high on average, and Al₂O₃'s and HfO₂'s on silicon 0.9 to 2.3 eV too high. Nine of the alloy channels weren't compared, SiGe among them. The channel's gap, which the barrier for electrons subtracts, is unchecked, as are the density, the permittivity and the bonds.", "properties": {}}, "known_limit": "Where our DFT code holds a lanthanide's 4f shell in the core, it uses pslibrary's PAW files with an added f projector. That projector was set by agreement with VASP, so a repeat in VASP isn't wholly independent.", "caveats": ["The learned potential treated Tm as Lu. DFT has Tm with its 4f shell in the core, so the edges leave out any 4f levels.", "By our own rule, a cell is partly crystallised if its cations' strongest Bragg peak is over half a perfect crystal's. Glassy ones have 0.15 to 0.4 of it, and some lie between.", "The hybrid's gaps of these glasses can miss those of real films by about 2 eV either way. Silica's is 9.9 eV against a measured 8.9 (Afanas'ev and Stesmans, 2000)."], "quench_ps": 13.8, "partly_crystallised": false, "density_g_cm3": 6.55, "optical_permittivity_zz": 4.14, "gap_ev": {"r2scan": 4.462, "hse06": 5.537, "dielectric_dependent_pbe0": 6.22, "dielectric_dependent_pbe0_with_vibrations": 5.931}, "cations": {"Tm": {"anions_around": 6.357, "median_bond_angstrom": 2.225}, "Zr": {"anions_around": 6.286, "median_bond_angstrom": 2.116}}, "largest_force_left_ev_angstrom": 0.023, "structure_from_learned_potential": {"lattice_angstrom": [[11.013, 0.0, 0.0], [0.0, 11.013, 0.0], [0.0, 0.0, 11.013]], "sites_fractional": [["Tm", 0.6192, 0.8467, 0.3527], ["Tm", 0.1778, 0.9637, 0.4318], ["Tm", 0.016, 0.6635, 0.0943], ["Zr", 0.9254, 0.9003, 0.939], ["Zr", 0.7528, 0.4706, 0.0159], ["O", 0.3176, 0.2947, 0.8325], ["O", 0.8349, 0.0711, 0.5949], ["Tm", 0.6446, 0.9896, 0.0828], ["O", 0.0697, 0.0257, 0.5945], ["O", 0.3315, 0.5412, 0.7913], ["O", 0.3025, 0.1273, 0.5003], ["O", 0.017, 0.0184, 0.8385], ["O", 0.7738, 0.9151, 0.8157], ["Tm", 0.9195, 0.986, 0.2211], ["O", 0.8573, 0.3192, 0.0724], ["O", 0.7374, 0.8405, 0.5198], ["O", 0.7478, 0.8965, 0.222], ["O", 0.883, 0.7151, 0.9389], ["Zr", 0.6737, 0.071, 0.7445], ["O", 0.4831, 0.1093, 0.7163], ["Zr", 0.4227, 0.9883, 0.8653], ["O", 0.4455, 0.7289, 0.2606], ["Tm", 0.3358, 0.8813, 0.1793], ["O", 0.3335, 0.0143, 0.0225], ["Zr", 0.4474, 0.0772, 0.3749], ["O", 0.4674, 0.9139, 0.4766], ["Zr", 0.9869, 0.1859, 0.6454], ["Zr", 0.6597, 0.7599, 0.83], ["O", 0.0517, 0.515, 0.6967], ["O", 0.3448, 0.7569, 0.0325], ["O", 0.5038, 0.9745, 0.2247], ["O", 0.105, 0.7821, 0.8622], ["O", 0.6632, 0.6594, 0.3837], ["O", 0.5572, 0.388, 0.7805], ["O", 0.3739, 0.5264, 0.0233], ["Zr", 0.2744, 0.3312, 0.4198], ["Zr", 0.9664, 0.6522, 0.7828], ["O", 0.388, 0.6522, 0.5203], ["O", 0.113, 0.2867, 0.5422], ["O", 0.179, 0.3015, 0.2595], ["Zr", 0.731, 0.3623, 0.7141], ["O", 0.6582, 0.4777, 0.5848], ["O", 0.8665, 0.5586, 0.1401], ["O", 0.6578, 0.2162, 0.615], ["Zr", 0.2673, 0.6762, 0.8981], ["Tm", 0.1547, 0.4078, 0.8362], ["Zr", 0.2996, 0.6425, 0.355], ["Zr", 0.7456, 0.2076, 0.4458], ["O", 0.1355, 0.3368, 0.0266], ["O", 0.6322, 0.5284, 0.172], ["Tm", 0.5178, 0.6634, 0.0872], ["O", 0.6914, 0.3447, 0.3372], ["O", 0.0074, 0.8548, 0.1026], ["O", 0.2752, 0.0461, 0.2746], ["O", 0.1121, 0.5718, 0.9416], ["O", 0.1869, 0.5016, 0.4465], ["Zr", 0.2422, 0.4413, 0.137], ["Zr", 0.7195, 0.6497, 0.5558], ["O", 0.8342, 0.0304, 0.0324], ["O", 0.2434, 0.8601, 0.5822], ["O", 0.7952, 0.6772, 0.7252], ["O", 0.3779, 0.2992, 0.0913], ["O", 0.6278, 0.6024, 0.9321], ["O", 0.5495, 0.8976, 0.7447], ["Tm", 0.2332, 0.1587, 0.1116], ["Zr", 0.9034, 0.9079, 0.5483], ["Zr", 0.0159, 0.4591, 0.5115], ["O", 0.3671, 0.3553, 0.5797], ["O", 0.0412, 0.123, 0.1192], ["O", 0.5828, 0.8323, 0.9931], ["O", 0.882, 0.5908, 0.4961], ["O", 0.5822, 0.0751, 0.9148], ["O", 0.9494, 0.4204, 0.3482], ["O", 0.6324, 0.0796, 0.3949], ["O", 0.9896, 0.9128, 0.3916], ["O", 0.6052, 0.3484, 0.0265], ["O", 0.0427, 0.259, 0.7972], ["Zr", 0.3392, 0.1946, 0.6731], ["Tm", 0.9369, 0.1919, 0.9517], ["Tm", 0.9774, 0.2833, 0.2208], ["Zr", 0.4522, 0.3824, 0.9301], ["O", 0.2257, 0.8051, 0.3272], ["O", 0.3302, 0.8239, 0.7922], ["O", 0.8871, 0.1535, 0.3345], ["O", 0.8754, 0.3245, 0.5796], ["O", 0.3667, 0.4698, 0.2882], ["O", 0.5609, 0.6842, 0.679], ["Tm", 0.5327, 0.3658, 0.2176], ["Tm", 0.4659, 0.5073, 0.647], ["O", 0.8275, 0.4561, 0.8454], ["Tm", 0.7804, 0.5211, 0.3108], ["O", 0.4344, 0.2539, 0.3469], ["Zr", 0.4217, 0.8098, 0.616], ["Zr", 0.1497, 0.9137, 0.735], ["O", 0.2647, 0.0543, 0.7753], ["O", 0.7952, 0.1976, 0.8069], ["O", 0.9952, 0.8005, 0.666], ["O", 0.1695, 0.5946, 0.2009]]}, "structure_after_r2scan": {"lattice_angstrom": [[10.821, 0.126, -0.084], [0.126, 11.166, 0.305], [-0.084, 0.305, 11.107]], "sites_fractional": [["Tm", 0.6205, 0.8418, 0.3481], ["Tm", 0.1791, 0.9695, 0.4244], ["Tm", 0.0194, 0.6712, 0.0893], ["Zr", 0.9224, 0.9092, 0.9316], ["Zr", 0.7535, 0.4783, 0.0244], ["O", 0.3137, 0.2902, 0.8344], ["O", 0.8255, 0.0667, 0.5984], ["Tm", 0.6363, 0.9834, 0.0718], ["O", 0.0661, 0.0305, 0.5831], ["O", 0.3421, 0.5335, 0.799], ["O", 0.3018, 0.1398, 0.4864], ["O", 0.0075, 0.0134, 0.8112], ["O", 0.768, 0.9133, 0.8175], ["Tm", 0.9187, 0.9877, 0.2127], ["O", 0.8429, 0.3261, 0.1058], ["O", 0.7431, 0.8349, 0.5143], ["O", 0.7476, 0.8931, 0.2143], ["O", 0.8851, 0.7243, 0.9357], ["Zr", 0.6612, 0.0696, 0.7325], ["O", 0.468, 0.1077, 0.7081], ["Zr", 0.419, 0.9849, 0.8576], ["O", 0.4482, 0.7308, 0.2561], ["Tm", 0.3338, 0.885, 0.1736], ["O", 0.3356, 0.0207, 0.0147], ["Zr", 0.4496, 0.077, 0.3679], ["O", 0.4654, 0.9117, 0.4668], ["Zr", 0.9803, 0.1687, 0.6808], ["Zr", 0.662, 0.7599, 0.8243], ["O", 0.0456, 0.5192, 0.703], ["O", 0.3265, 0.757, 0.0339], ["O", 0.5054, 0.977, 0.2208], ["O", 0.1065, 0.7873, 0.86], ["O", 0.6696, 0.6567, 0.3858], ["O", 0.5585, 0.386, 0.7833], ["O", 0.3775, 0.5315, 0.026], ["Zr", 0.2978, 0.3338, 0.4121], ["Zr", 0.977, 0.6638, 0.7828], ["O", 0.3847, 0.6549, 0.5185], ["O", 0.13, 0.2842, 0.6099], ["O", 0.1864, 0.303, 0.2634], ["Zr", 0.7309, 0.3537, 0.7161], ["O", 0.6622, 0.4803, 0.5896], ["O", 0.8763, 0.5615, 0.1439], ["O", 0.6519, 0.2226, 0.612], ["Zr", 0.2708, 0.6721, 0.8974], ["Tm", 0.1425, 0.3985, 0.8384], ["Zr", 0.2993, 0.6432, 0.3525], ["Zr", 0.7475, 0.2028, 0.4495], ["O", 0.1347, 0.3488, 0.0332], ["O", 0.6373, 0.5325, 0.1746], ["Tm", 0.5136, 0.6661, 0.0854], ["O", 0.6961, 0.3466, 0.3434], ["O", 0.008, 0.8617, 0.0961], ["O", 0.2755, 0.0493, 0.265], ["O", 0.1111, 0.5747, 0.9359], ["O", 0.1919, 0.4928, 0.449], ["Zr", 0.2433, 0.4442, 0.1384], ["Zr", 0.7313, 0.6464, 0.5565], ["O", 0.8278, 0.0357, 0.0259], ["O", 0.244, 0.863, 0.5761], ["O", 0.7994, 0.6688, 0.7304], ["O", 0.3776, 0.3042, 0.0913], ["O", 0.6333, 0.6113, 0.9361], ["O", 0.5501, 0.8995, 0.7318], ["Tm", 0.2318, 0.1659, 0.0994], ["Zr", 0.9038, 0.9166, 0.5369], ["Zr", 0.0255, 0.4452, 0.5277], ["O", 0.3803, 0.353, 0.5764], ["O", 0.034, 0.1332, 0.1189], ["O", 0.5631, 0.8367, 0.9811], ["O", 0.8904, 0.58, 0.4976], ["O", 0.5787, 0.0743, 0.9023], ["O", 0.9554, 0.4046, 0.3689], ["O", 0.6364, 0.0773, 0.3973], ["O", 0.9937, 0.9127, 0.3841], ["O", 0.6034, 0.361, 0.0267], ["O", 0.0336, 0.2477, 0.8302], ["Zr", 0.3156, 0.2032, 0.6692], ["Tm", 0.8995, 0.2163, 0.9655], ["Tm", 0.9819, 0.2799, 0.2368], ["Zr", 0.4457, 0.3874, 0.9243], ["O", 0.227, 0.8073, 0.3252], ["O", 0.3338, 0.8187, 0.7872], ["O", 0.8891, 0.1439, 0.3411], ["O", 0.8827, 0.3148, 0.5948], ["O", 0.375, 0.47, 0.2888], ["O", 0.5636, 0.6832, 0.6777], ["Tm", 0.5406, 0.3698, 0.2133], ["Tm", 0.4673, 0.5076, 0.6442], ["O", 0.8233, 0.4139, 0.8682], ["Tm", 0.7894, 0.518, 0.3167], ["O", 0.4512, 0.2528, 0.3414], ["Zr", 0.4242, 0.8087, 0.6112], ["Zr", 0.1505, 0.9123, 0.724], ["O", 0.2537, 0.0512, 0.7705], ["O", 0.7959, 0.1833, 0.7988], ["O", 0.9969, 0.8021, 0.6552], ["O", 0.1724, 0.5953, 0.2021]]}, "run_times": ["r²SCAN and HSE06 on the channel's crystal in our DFT code (8 atoms): 28 s on 16 vCPUs (AMD EPYC).", "melt, quench and vibrations of the glass with PET-MAD, 6 runs (98 atoms): 2,028 to 2,115 s each on 4 vCPUs (AMD EPYC).", "r²SCAN relaxation of the glass in our DFT code, 6 runs (98 atoms): 185 to 569 s each on 16 vCPUs (AMD EPYC, Intel Xeon).", "levels of the glass in our DFT code, once with HSE06 and twice with dielectric-dependent PBE0, 6 runs (98 atoms): 231 to 616 s each on 16 vCPUs (AMD EPYC, Intel Xeon).", "melt and quench of the insulator on the channel with PET-MAD, 10 runs (240 atoms): 1,136 to 1,668 s each on 16 vCPUs (AMD EPYC).", "r²SCAN relaxation of the stack in our DFT code, 10 runs (240 atoms): 244 to 1,246 s each on 16 vCPUs (AMD EPYC, Intel Xeon)."]}